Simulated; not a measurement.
{"formula": "Cu2SiS3", "space_group": "Cmc2_1", "property": "Seebeck coefficient against doping and temperature", "of": {"carriers": "holes"}, "method": {"name": "Boltzmann equation at a constant relaxation time, on r²SCAN's bands with spin–orbit coupling", "program": "The DFT code and BoltzTraP2 26.3.1", "known_error": "In our only tests with gaps over 1 eV in r²SCAN, on three oxides and TiCoSb, whose gaps reach 2.2 eV, it fell short of all 14 measured coefficients, typically by a third."}, "notes": ["BoltzTraP2 interpolated the bands from 222 k-points that symmetry leaves distinct, and misses further points near the edges by about 1 meV.", "Each mass is that of one parabolic band with as many holes and the same conductivity or Seebeck coefficient.", "The values without an axis are for grains of all orientations side by side.", "While one sign of carrier conducts, the coefficient depends on how the relaxation time changes with energy, and not on its length. The second set of values has scattering in proportion to the density of states, which in doped crystals missed measurements by more, nearly always falling short, and sometimes had the wrong sign.", "Doping only moves the Fermi level in the static crystal's bands, which is crude at 10²¹ per cm³. Phonon drag and polarons are left out, and whether the crystal can be so doped or so heated isn't calculated.", "The remaining notes are on the crystal's structure and ground state.", "r²SCAN puts Cu's and Ag's filled d levels too high, so such a compound's gap is typically 0.6 to 1.1 eV too narrow, and can close."], "caution": "Some of these results are doubtful; see the notes after them.", "structure": {"cell": {"a": 10.91, "b": 6.352, "c": 6.043}, "sites": [["Cu", "8b", 0.1614, 0.1637, 0], ["Si", "4a", 0, 0.3309, 0.4711], ["S", "4a", 0, 0.3449, 0.8428], ["S", "8b", 0.1616, 0.1771, 0.3749]], "relaxed_in": "r²SCAN", "starting_structure": "a calculated one from the Materials Project"}, "values": {"net_doping_per_cm3": [1e+18, 1e+19, 1e+20, 1e+21], "seebeck_coefficient_microvolt_per_K": {"300 K": [524, 328, 152, 58], "600 K": [638, 440, 251, 115], "900 K": [716, 519, 325, 162]}, "seebeck_coefficient_with_scattering_by_density_of_states_microvolt_per_K": {"300 K": [444, 253, 94, -14], "600 K": [550, 353, 165, 17], "900 K": [616, 419, 225, 58]}, "seebeck_coefficient_by_axis_microvolt_per_K": {"a": {"300 K": [522, 327, 150, 38], "600 K": [623, 426, 235, 84], "900 K": [690, 493, 298, 131]}, "b": {"300 K": [519, 323, 146, 57], "600 K": [629, 431, 243, 113], "900 K": [708, 511, 318, 158]}, "c": {"300 K": [534, 339, 165, 82], "600 K": [670, 472, 285, 147], "900 K": [753, 556, 362, 191]}}, "conductivity_over_relaxation_time_1e18_per_ohm_m_s": {"300 K": [0.033, 0.32, 3.1, 20], "600 K": [0.026, 0.26, 2.5, 18], "900 K": [0.02, 0.2, 1.9, 16]}, "conductivity_over_relaxation_time_by_axis_1e18_per_ohm_m_s": {"a": {"300 K": [0.044, 0.44, 4.1, 24], "600 K": [0.034, 0.33, 3.2, 20], "900 K": [0.023, 0.23, 2.2, 16]}, "b": {"300 K": [0.031, 0.31, 2.9, 16], "600 K": [0.024, 0.23, 2.2, 15], "900 K": [0.017, 0.17, 1.7, 13]}, "c": {"300 K": [0.023, 0.23, 2.2, 21], "600 K": [0.021, 0.21, 2.1, 20], "900 K": [0.019, 0.19, 1.9, 18]}}, "undoped_seebeck_coefficient_microvolt_per_K": {"900 K": -230}, "undoped_seebeck_coefficient_with_scattering_by_density_of_states_microvolt_per_K": {"900 K": -174}, "undoped_seebeck_coefficient_by_axis_microvolt_per_K": {"a": {"900 K": -106}, "b": {"900 K": -132}, "c": {"900 K": -397}}, "undoped_conductivity_over_relaxation_time_1e18_per_ohm_m_s": {"900 K": 0.00088}, "undoped_conductivity_over_relaxation_time_by_axis_1e18_per_ohm_m_s": {"a": {"900 K": 0.00089}, "b": {"900 K": 0.00069}, "c": {"900 K": 0.0011}}, "undoped_carriers_of_each_sign_per_cm3": {"900 K": 1.7e+16}, "fermi_level_below_the_valence_band_top_eV": {"300 K": [-0.09, -0.02, 0.05, 0.21], "600 K": [-0.24, -0.12, 0.0, 0.18], "900 K": [-0.44, -0.26, -0.08, 0.14]}, "conductivity_mass_in_electron_masses": {"300 K": [0.87, 0.87, 0.92, 1.4], "600 K": [1.1, 1.1, 1.1, 1.6], "900 K": [1.4, 1.4, 1.5, 1.8]}, "seebeck_mass_in_electron_masses": {"300 K": [1.3, 1.3, 1.3, 2.0], "600 K": [1.5, 1.5, 1.6, 2.1], "900 K": [1.9, 1.9, 1.9, 2.3]}, "highest_power_factor_over_relaxation_time_1e10_W_per_m_K2_s": {"300 K": 7.2, "600 K": 24, "900 K": 41}, "doping_at_that_power_factor_per_cm3": {"300 K": 1e+20, "600 K": 1e+21, "900 K": 1e+21}, "seebeck_coefficient_at_that_power_factor_microvolt_per_K": {"300 K": 133, "600 K": 115, "900 K": 162}, "gap_of_these_bands_eV": 1.52}, "ground_state": {"method": "r²SCAN", "program": "dft", "energy_above_hull_meV_per_atom": 8, "magnetic_order": "none"}, "notes_on_the_results": {"notes": ["The bands have a gap of 1.52 eV, against a gap of 1.54 eV without spin–orbit coupling.", "Within 0.3 eV of their top, the valence bands have maxima at a point near k = (0.99, 0.29, 0) (2 valleys, with one spin), at a point near k = (1, 0.31, 0) (2 valleys, with one spin, 0.02 eV lower), at Γ (one valley, 0.17 eV lower), at Γ (one valley, 0.22 eV lower) and further off at other points. Here k is in the reciprocal axes of the conventional cell. Valleys with a barrier of under 15 meV between them count as one. Where the coupling parts the spins, a valley that is named for a point may lie beside it.", "The undoped values hang on the gap, and the coefficient above all on the assumption that electrons and holes have the same relaxation time. At 900 K they hold only for a perfect crystal, since a real one's defects can outnumber so few carriers. At 300 and 600 K the gap is too wide for the sums to give them.", "The highest power factor is sought among the dopings of 10¹⁷ to 10²¹ per cm³ that give the coefficient the carriers' own sign, and leave the Fermi level within 0.5 eV of the gap. At 600 and 900 K it is still rising at one of those limits."]}, "run_times": {"this_property": ["r²SCAN+SOC single point with band energies, 3 runs (12 atoms, 48 k-points): from 29 s (bands at 40 k-points) to 2.3 min (bands at 75 k-points) on 16 vCPUs (AMD EPYC), summing to 4.0 min.", "BoltzTraP2, band interpolation and Boltzmann transport (12 atoms, 18 bands, 222 irreducible k-points): 6 s on 4 vCPUs (AMD EPYC).", "BoltzTraP2, band interpolation and search for valleys (12 atoms, 18 bands, 222 irreducible k-points): 3 s on 4 vCPUs (AMD EPYC).", "Together these used 64 vCPU-minutes."]}}